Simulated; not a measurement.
{"material": "amorphous B₂Si₂O₇ on 4H-SiC", "family": "amorphous insulators on GaN and silicon carbide", "design": {"channel": "4H-SiC", "host": "B", "guest": "Si", "share": 0.5, "nitrogen": 0}, "what": "one periodic stack of amorphous B₂Si₂O₇ and 4H-SiC(0001), with two interfaces", "formula": "B20C120H24O82Si140", "method": "Quenched from the melt with the learned potential PET-MAD, and partly relaxed in r²SCAN with the channel's inner planes held. The barriers use this stack's line-up, HSE06 edges for the channel, and dielectric-dependent PBE0 edges for the vibrating glass. The channel is two mirrored halves, whose backs are capped with hydrogen and face each other across a gap.", "check_against_measurements": {"summary": "Barriers for holes were compared with 18 photoemission values from three groups, mostly of simple oxides on GaN. A change of insulator within one group's values was 0.63 eV off, against 1.03 eV for predicting no change, but among the metal oxides alone it was hardly better than predicting no change. Barriers for electrons failed the same check (1.6 eV off, no better than no change), and oxynitrides, the interface's own dipole and the other properties are unchecked.", "properties": {"barrier for holes": {"bar": "missed, with an error in a change of 0.63 eV, where 0.5 was allowed and predicting no change gives 1.03", "least_change_taken_as_resolved": "0.65 eV"}}, "failed": {"barrier for electrons": "an error in a change of 1.63 eV, against a bar of 0.50 and 1.60 for predicting no change"}}, "known_limit": "Against 12 measured cases on GaN and SiC, ten of this method's conduction edges were within about 0.8 eV, as often high as low. MgO's was about 3 eV too low, and that of an oxide of Al and Ti 1.5 eV too high. So a change in the barrier for electrons between insulators was no better than predicting none.", "caveats": ["By our own rule, a cell is partly crystallised if its cations' strongest Bragg peak is over half a perfect crystal's. Glassy ones have 0.15 to 0.4 of it, and some lie between.", "The hybrid's gaps of these glasses can miss those of real films by about 2 eV either way. Silica's is 9.9 eV against a measured 8.9 (Afanas'ev and Stesmans, 2000), and MgO's barriers on GaN are 2.3 eV for holes and 0.1 for electrons, against a measured 1.2 and 2.8 (Supardan and colleagues, 2019)."], "against_photoemission": "This very pair wasn't compared. In the check's SiO₂ on 4H-SiC, the insulator's conduction edge over the channel's valence edge is 0.13 eV above one group's measured value, and the barrier for holes is 0.88 eV above one group's measured value. This design may miss by another amount.", "quench_ps": 13.8, "partly_crystallised": false, "strongest_bragg_peak_of_the_cations": 0.219, "barriers_ev": {"electrons": 3.503, "holes": 3.786}, "r2scan_gap_at_one_k_point_ev": 2.893, "largest_force_left_ev_angstrom": 0.096, "structure_from_learned_potential": {"lattice_angstrom": [[9.228, 5.328, 0.0], [-9.228, 5.328, 0.0], [0.0, 0.0, 45.102]], "sites_fractional": [["Si", 0.9975, 0.5057, 0.6067], ["Si", 0.1717, 0.8355, 0.607], ["Si", 0.9997, 0.002, 0.6067], ["Si", 0.167, 0.3301, 0.6087], ["Si", 0.3254, 0.6629, 0.6074], ["Si", 0.3342, 0.1674, 0.6064], ["Si", 0.5052, 0.5023, 0.6121], ["Si", 0.6626, 0.8403, 0.6107], ["Si", 0.4995, 0.0132, 0.6069], ["Si", 0.6716, 0.3367, 0.605], ["Si", 0.8381, 0.6696, 0.6073], ["Si", 0.8334, 0.1694, 0.6062], ["C", 0.1648, 0.6674, 0.5923], ["C", 0.3322, 0.0024, 0.5921], ["C", 0.1676, 0.1674, 0.5931], ["C", 0.3362, 0.4995, 0.5961], ["C", 0.4956, 0.8372, 0.5959], ["C", 0.5019, 0.3374, 0.5944], ["C", 0.6676, 0.6719, 0.5969], ["C", 0.8306, 0.9998, 0.5939], ["C", 0.6688, 0.1692, 0.5918], ["C", 0.8338, 0.5041, 0.5916], ["C", 0.0033, 0.8364, 0.5941], ["C", 0.0029, 0.338, 0.5946], ["Si", 0.1662, 0.6667, 0.5512], ["Si", 0.3329, 0.0001, 0.5511], ["Si", 0.1669, 0.1668, 0.5516], ["Si", 0.3342, 0.4994, 0.5528], ["Si", 0.4994, 0.8343, 0.5526], ["Si", 0.5002, 0.335, 0.5521], ["Si", 0.6662, 0.6674, 0.5531], ["Si", 0.8321, 0.9991, 0.552], ["Si", 0.6669, 0.1668, 0.5509], ["Si", 0.8335, 0.5008, 0.5508], ["Si", 0.0008, 0.8338, 0.5519], ["Si", 0.0008, 0.3344, 0.5521], ["C", 0.1667, 0.5, 0.5379], ["C", 0.3333, 0.8333, 0.5379], ["C", 0.1667, 1.0, 0.5379], ["C", 0.3333, 0.3333, 0.5379], ["C", 0.5, 0.6667, 0.5379], ["C", 0.5, 0.1667, 0.5379], ["C", 0.6667, 0.5, 0.5379], ["C", 0.8333, 0.8333, 0.5379], ["C", 0.6667, 1.0, 0.5379], ["C", 0.8333, 0.3333, 0.5379], ["C", 0.0, 0.6667, 0.5379], ["C", 0.0, 0.1667, 0.5379], ["Si", 0.1667, 0.5, 0.496], ["Si", 0.3333, 0.8333, 0.496], ["Si", 0.1667, 1.0, 0.496], ["Si", 0.3333, 0.3333, 0.496], ["Si", 0.5, 0.6667, 0.496], ["Si", 0.5, 0.1667, 0.496], ["Si", 0.6667, 0.5, 0.496], ["Si", 0.8333, 0.8333, 0.496], ["Si", 0.6667, 1.0, 0.496], ["Si", 0.8333, 0.3333, 0.496], ["Si", 0.0, 0.6667, 0.496], ["Si", 0.0, 0.1667, 0.496], ["C", 0.1667, 0.6667, 0.482], ["C", 0.3333, 0.0, 0.482], ["C", 0.1667, 0.1667, 0.482], ["C", 0.3333, 0.5, 0.482], ["C", 0.5, 0.8333, 0.482], ["C", 0.5, 0.3333, 0.482], ["C", 0.6667, 0.6667, 0.482], ["C", 0.8333, 0.0, 0.482], ["C", 0.6667, 0.1667, 0.482], ["C", 0.8333, 0.5, 0.482], ["C", 0.0, 0.8333, 0.482], ["C", 0.0, 0.3333, 0.482], ["Si", 0.1667, 0.6667, 0.4401], ["Si", 0.3333, 0.0, 0.4401], ["Si", 0.1667, 0.1667, 0.4401], ["Si", 0.3333, 0.5, 0.4401], ["Si", 0.5, 0.8333, 0.4401], ["Si", 0.5, 0.3333, 0.4401], ["Si", 0.6667, 0.6667, 0.4401], ["Si", 0.8333, 0.0, 0.4401], ["Si", 0.6667, 0.1667, 0.4401], ["Si", 0.8333, 0.5, 0.4401], ["Si", 0.0, 0.8333, 0.4401], ["Si", 0.0, 0.3333, 0.4401], ["C", 1.0, 0.5, 0.4263], ["C", 0.1667, 0.8333, 0.4263], ["C", 0.0, 0.0, 0.4263], ["C", 0.1667, 0.3333, 0.4263], ["C", 0.3333, 0.6667, 0.4263], ["C", 0.3333, 0.1667, 0.4263], ["C", 0.5, 0.5, 0.4263], ["C", 0.6667, 0.8333, 0.4263], ["C", 0.5, 1.0, 0.4263], ["C", 0.6667, 0.3333, 0.4263], ["C", 0.8333, 0.6667, 0.4263], ["C", 0.8333, 0.1667, 0.4263], ["Si", 1.0, 0.5, 0.3843], ["Si", 0.1667, 0.8333, 0.3843], ["Si", 0.0, 0.0, 0.3843], ["Si", 0.1667, 0.3333, 0.3843], ["Si", 0.3333, 0.6667, 0.3843], ["Si", 0.3333, 0.1667, 0.3843], ["Si", 0.5, 0.5, 0.3843], ["Si", 0.6667, 0.8333, 0.3843], ["Si", 0.5, 1.0, 0.3843], ["Si", 0.6667, 0.3333, 0.3843], ["Si", 0.8333, 0.6667, 0.3843], ["Si", 0.8333, 0.1667, 0.3843], ["C", 0.1667, 0.6667, 0.3703], ["C", 0.3333, 0.0, 0.3703], ["C", 0.1667, 0.1667, 0.3703], ["C", 0.3333, 0.5, 0.3703], ["C", 0.5, 0.8333, 0.3703], ["C", 0.5, 0.3333, 0.3703], ["C", 0.6667, 0.6667, 0.3703], ["C", 0.8333, 0.0, 0.3703], ["C", 0.6667, 0.1667, 0.3703], ["C", 0.8333, 0.5, 0.3703], ["C", 0.0, 0.8333, 0.3703], ["C", 0.0, 0.3333, 0.3703], ["H", 0.1667, 0.6667, 0.3466], ["H", 0.3333, 0.0, 0.3466], ["H", 0.1667, 0.1667, 0.3466], ["H", 0.3333, 0.5, 0.3466], ["H", 0.5, 0.8333, 0.3466], ["H", 0.5, 0.3333, 0.3466], ["H", 0.6667, 0.6667, 0.3466], ["H", 0.8333, 0.0, 0.3466], ["H", 0.6667, 0.1667, 0.3466], ["H", 0.8333, 0.5, 0.3466], ["H", 0.0, 0.8333, 0.3466], ["H", 0.0, 0.3333, 0.3466], ["Si", 0.9991, 0.5006, 0.0006], ["Si", 0.1663, 0.8316, 0.0013], ["Si", 0.9972, 0.9955, 0.0015], ["Si", 0.1733, 0.337, 0.9995], ["Si", 0.328, 0.6666, 0.0002], ["Si", 0.3354, 0.168, 0.0014], ["Si", 0.4957, 0.5009, 0.0011], ["Si", 0.6673, 0.8387, 0.9987], ["Si", 0.5045, 0.0008, 0.999], ["Si", 0.6562, 0.3285, 0.9986], ["Si", 0.8356, 0.6716, 0.9994], ["Si", 0.8342, 0.1679, 0.0008], ["C", 0.1642, 0.6657, 0.0156], ["C", 0.3359, 0.9996, 0.0132], ["C", 0.1659, 0.1659, 0.0132], ["C", 0.3323, 0.5034, 0.0149], ["C", 0.4985, 0.8325, 0.0131], ["C", 0.4986, 0.3357, 0.0151], ["C", 0.6665, 0.6698, 0.0123], ["C", 0.8327, 0.0007, 0.0146], ["C", 0.6665, 0.1684, 0.0139], ["C", 0.8278, 0.4979, 0.0116], ["C", 0.0011, 0.8324, 0.0153], ["C", 0.0027, 0.3341, 0.0128], ["Si", 0.1663, 0.6664, 0.0565], ["Si", 0.3343, 0.9998, 0.0557], ["Si", 0.1665, 0.1667, 0.0557], ["Si", 0.3329, 0.5008, 0.0562], ["Si", 0.4998, 0.8332, 0.0555], ["Si", 0.5002, 0.3339, 0.0563], ["Si", 0.6668, 0.6678, 0.0552], ["Si", 0.8327, 0.9998, 0.0561], ["Si", 0.6663, 0.167, 0.0557], ["Si", 0.8319, 0.4995, 0.0551], ["Si", 0.0001, 0.8328, 0.0564], ["Si", 0.0008, 0.3335, 0.0555], ["C", 0.1667, 0.5, 0.0697], ["C", 0.3333, 0.8333, 0.0697], ["C", 0.1667, 1.0, 0.0697], ["C", 0.3333, 0.3333, 0.0697], ["C", 0.5, 0.6667, 0.0697], ["C", 0.5, 0.1667, 0.0697], ["C", 0.6667, 0.5, 0.0697], ["C", 0.8333, 0.8333, 0.0697], ["C", 0.6667, 1.0, 0.0697], ["C", 0.8333, 0.3333, 0.0697], ["C", 0.0, 0.6667, 0.0697], ["C", 0.0, 0.1667, 0.0697], ["Si", 0.1667, 0.5, 0.1117], ["Si", 0.3333, 0.8333, 0.1117], ["Si", 0.1667, 1.0, 0.1117], ["Si", 0.3333, 0.3333, 0.1117], ["Si", 0.5, 0.6667, 0.1117], ["Si", 0.5, 0.1667, 0.1117], ["Si", 0.6667, 0.5, 0.1117], ["Si", 0.8333, 0.8333, 0.1117], ["Si", 0.6667, 1.0, 0.1117], ["Si", 0.8333, 0.3333, 0.1117], ["Si", 0.0, 0.6667, 0.1117], ["Si", 0.0, 0.1667, 0.1117], ["C", 0.1667, 0.6667, 0.1256], ["C", 0.3333, 0.0, 0.1256], ["C", 0.1667, 0.1667, 0.1256], ["C", 0.3333, 0.5, 0.1256], ["C", 0.5, 0.8333, 0.1256], ["C", 0.5, 0.3333, 0.1256], ["C", 0.6667, 0.6667, 0.1256], ["C", 0.8333, 0.0, 0.1256], ["C", 0.6667, 0.1667, 0.1256], ["C", 0.8333, 0.5, 0.1256], ["C", 0.0, 0.8333, 0.1256], ["C", 0.0, 0.3333, 0.1256], ["Si", 0.1667, 0.6667, 0.1675], ["Si", 0.3333, 0.0, 0.1675], ["Si", 0.1667, 0.1667, 0.1675], ["Si", 0.3333, 0.5, 0.1675], ["Si", 0.5, 0.8333, 0.1675], ["Si", 0.5, 0.3333, 0.1675], ["Si", 0.6667, 0.6667, 0.1675], ["Si", 0.8333, 0.0, 0.1675], ["Si", 0.6667, 0.1667, 0.1675], ["Si", 0.8333, 0.5, 0.1675], ["Si", 0.0, 0.8333, 0.1675], ["Si", 0.0, 0.3333, 0.1675], ["C", 1.0, 0.5, 0.1813], ["C", 0.1667, 0.8333, 0.1813], ["C", 0.0, 0.0, 0.1813], ["C", 0.1667, 0.3333, 0.1813], ["C", 0.3333, 0.6667, 0.1813], ["C", 0.3333, 0.1667, 0.1813], ["C", 0.5, 0.5, 0.1813], ["C", 0.6667, 0.8333, 0.1813], ["C", 0.5, 1.0, 0.1813], ["C", 0.6667, 0.3333, 0.1813], ["C", 0.8333, 0.6667, 0.1813], ["C", 0.8333, 0.1667, 0.1813], ["Si", 1.0, 0.5, 0.2233], ["Si", 0.1667, 0.8333, 0.2233], ["Si", 0.0, 0.0, 0.2233], ["Si", 0.1667, 0.3333, 0.2233], ["Si", 0.3333, 0.6667, 0.2233], ["Si", 0.3333, 0.1667, 0.2233], ["Si", 0.5, 0.5, 0.2233], ["Si", 0.6667, 0.8333, 0.2233], ["Si", 0.5, 1.0, 0.2233], ["Si", 0.6667, 0.3333, 0.2233], ["Si", 0.8333, 0.6667, 0.2233], ["Si", 0.8333, 0.1667, 0.2233], ["C", 0.1667, 0.6667, 0.2373], ["C", 0.3333, 0.0, 0.2373], ["C", 0.1667, 0.1667, 0.2373], ["C", 0.3333, 0.5, 0.2373], ["C", 0.5, 0.8333, 0.2373], ["C", 0.5, 0.3333, 0.2373], ["C", 0.6667, 0.6667, 0.2373], ["C", 0.8333, 0.0, 0.2373], ["C", 0.6667, 0.1667, 0.2373], ["C", 0.8333, 0.5, 0.2373], ["C", 0.0, 0.8333, 0.2373], ["C", 0.0, 0.3333, 0.2373], ["H", 0.1667, 0.6667, 0.261], ["H", 0.3333, 0.0, 0.261], ["H", 0.1667, 0.1667, 0.261], ["H", 0.3333, 0.5, 0.261], ["H", 0.5, 0.8333, 0.261], ["H", 0.5, 0.3333, 0.261], ["H", 0.6667, 0.6667, 0.261], ["H", 0.8333, 0.0, 0.261], ["H", 0.6667, 0.1667, 0.261], ["H", 0.8333, 0.5, 0.261], ["H", 0.0, 0.8333, 0.261], ["H", 0.0, 0.3333, 0.261], ["B", 0.3423, 0.4174, 0.9498], ["Si", 0.5162, 0.1291, 0.8242], ["O", 0.948, 0.4043, 0.733], ["O", 0.8993, 0.6984, 0.7282], ["B", 0.9238, 0.8362, 0.9501], ["Si", 0.6363, 0.9886, 0.7374], ["O", 0.1799, 0.377, 0.8786], ["O", 0.1617, 0.6698, 0.7445], ["O", 0.3007, 0.6646, 0.9637], ["Si", 0.5077, 0.5309, 0.685], ["O", 0.1653, 0.0772, 0.9188], ["Si", 0.3024, 0.0849, 0.9025], ["O", 0.1477, 0.7418, 0.8173], ["O", 0.7114, 0.0483, 0.9131], ["O", 0.6939, 0.9057, 0.7588], ["O", 0.7, 0.3851, 0.729], ["O", 0.0149, 0.7184, 0.8666], ["O", 0.2081, 0.3519, 0.9637], ["Si", 0.0747, 0.1518, 0.6647], ["O", 0.4749, 0.8176, 0.8485], ["B", 0.4163, 0.1645, 0.7746], ["O", 0.1599, 0.1147, 0.6892], ["O", 0.7716, 0.0089, 0.8566], ["O", 0.7734, 0.2342, 0.687], ["O", 0.0045, 0.9508, 0.7249], ["O", 0.5185, 0.5031, 0.649], ["O", 0.8897, 0.9776, 0.7929], ["O", 0.421, 0.8616, 0.6763], ["O", 0.5216, 0.2215, 0.6815], ["B", 0.9644, 0.8322, 0.7418], ["O", 0.1613, 0.3001, 0.6446], ["O", 0.9552, 0.0617, 0.8993], ["O", 0.9819, 0.5227, 0.6428], ["O", 0.1611, 0.2009, 0.737], ["O", 0.016, 0.5191, 0.9646], ["B", 0.7, 0.0359, 0.8348], ["O", 0.4574, 0.1769, 0.9202], ["O", 0.073, 0.4126, 0.836], ["O", 0.4663, 0.9386, 0.7416], ["O", 0.514, 0.2679, 0.839], ["Si", 0.8375, 0.0998, 0.8868], ["O", 0.4456, 0.4183, 0.8654], ["O", 0.1958, 0.8321, 0.643], ["B", 0.3344, 0.3439, 0.7859], ["O", 0.675, 0.87, 0.9623], ["O", 0.213, 0.4687, 0.7248], ["Si", 0.153, 0.7534, 0.8869], ["O", 0.9847, 0.8673, 0.8233], ["O", 0.3459, 0.2236, 0.7895], ["O", 0.3473, 0.1643, 0.6428], ["O", 0.3772, 0.9651, 0.8262], ["Si", 0.6972, 0.3244, 0.6766], ["B", 0.7551, 0.9535, 0.7863], ["B", 0.854, 0.1924, 0.6713], ["O", 0.8299, 0.1684, 0.6417], ["O", 0.3685, 0.1007, 0.7477], ["B", 0.0214, 0.9988, 0.9125], ["O", 0.8579, 0.5874, 0.8153], ["O", 0.6384, 0.5712, 0.7085], ["O", 0.2619, 0.919, 0.896], ["O", 0.9256, 0.2705, 0.8772], ["Si", 0.7391, 0.5563, 0.7331], ["O", 0.4714, 0.4901, 0.9653], ["O", 0.3129, 0.6483, 0.8118], ["B", 0.1859, 0.7445, 0.7189], ["O", 0.9801, 0.9655, 0.966], ["O", 0.691, 0.3424, 0.6403], ["Si", 0.2607, 0.7518, 0.6637], ["O", 0.6487, 0.8559, 0.647], ["O", 0.7272, 0.157, 0.7469], ["O", 0.1632, 0.8109, 0.965], ["O", 0.818, 0.496, 0.6818], ["O", 0.3181, 0.1634, 0.8713], ["O", 0.9572, 0.1724, 0.6843], ["Si", 0.3483, 0.4573, 0.8871], ["B", 0.7967, 0.5176, 0.7891], ["O", 0.8567, 0.6595, 0.6431], ["Si", 0.9998, 0.7252, 0.8298], ["B", 0.397, 0.7223, 0.8691], ["Si", 0.2839, 0.368, 0.7296], ["O", 0.6165, 0.3008, 0.9625], ["O", 0.3561, 0.1751, 0.9656], ["B", 0.4268, 0.285, 0.8582], ["O", 0.4176, 0.6334, 0.887], ["O", 0.2448, 0.8917, 0.7203], ["B", 0.1093, 0.0868, 0.7179], ["O", 0.0012, 0.0125, 0.6426], ["O", 0.3802, 0.4216, 0.7598], ["Si", 0.7918, 0.3278, 0.7485], ["O", 0.679, 0.9828, 0.8065], ["O", 0.5337, 0.0069, 0.9625], ["O", 0.9899, 0.84, 0.7717], ["O", 0.2895, 0.6427, 0.643], ["Si", 0.6839, 0.019, 0.9483], ["O", 0.5033, 0.0639, 0.6415], ["O", 0.5274, 0.1602, 0.7886], ["Si", 0.1084, 0.4981, 0.7456], ["B", 0.4542, 0.1465, 0.6558], ["Si", 0.1541, 0.6637, 0.951], ["B", 0.8873, 0.561, 0.656], ["Si", 0.5591, 0.8368, 0.6781], ["O", 0.9431, 0.8522, 0.9205], ["B", 0.3653, 0.9792, 0.7367], ["O", 0.2517, 0.7065, 0.8658], ["O", 0.8085, 0.3984, 0.7815], ["O", 0.4887, 0.6704, 0.6879], ["Si", 0.1942, 0.4776, 0.8094], ["O", 0.6608, 0.9473, 0.7038], ["O", 0.1551, 0.6767, 0.6918], ["B", 0.4809, 0.219, 0.9492], ["O", 0.8523, 0.7023, 0.9635], ["O", 0.3735, 0.3887, 0.6995], ["O", 0.1258, 0.6556, 0.9161], ["O", 0.8221, 0.1562, 0.9646], ["B", 0.9555, 0.8971, 0.7955], ["O", 0.3563, 0.4093, 0.9204], ["O", 0.2771, 0.3834, 0.8088], ["O", 0.6531, 0.1323, 0.8401], ["B", 0.0587, 0.3531, 0.8636], ["O", 0.7242, 0.5626, 0.7699], ["O", 0.1053, 0.4463, 0.779], ["Si", 0.3147, 0.7884, 0.8286]]}, "structure_after_r2scan": {"lattice_angstrom": [[9.228, 5.328, 0.0], [-9.228, 5.328, 0.0], [0.0, 0.0, 45.102]], "sites_fractional": [["Si", 0.9979, 0.5041, 0.6065], ["Si", 0.1725, 0.834, 0.607], ["Si", 0.9997, 0.0004, 0.6066], ["Si", 0.1668, 0.3282, 0.6088], ["Si", 0.3258, 0.6612, 0.6072], ["Si", 0.334, 0.1656, 0.6064], ["Si", 0.5048, 0.4998, 0.6116], ["Si", 0.6629, 0.8379, 0.6103], ["Si", 0.4995, 0.0109, 0.6068], ["Si", 0.6717, 0.3346, 0.6051], ["Si", 0.8377, 0.6678, 0.6074], ["Si", 0.8336, 0.1675, 0.6063], ["C", 0.1652, 0.6659, 0.5923], ["C", 0.3322, 0.0009, 0.592], ["C", 0.1675, 0.1659, 0.5931], ["C", 0.3359, 0.4977, 0.596], ["C", 0.4958, 0.8354, 0.5958], ["C", 0.502, 0.3354, 0.5943], ["C", 0.6676, 0.6702, 0.5967], ["C", 0.8308, 0.9983, 0.5939], ["C", 0.6691, 0.1674, 0.5919], ["C", 0.8334, 0.5023, 0.5916], ["C", 0.0034, 0.8348, 0.5943], ["C", 0.0028, 0.3364, 0.5947], ["Si", 0.1661, 0.6665, 0.5513], ["Si", 0.3328, 0.9998, 0.5511], ["Si", 0.167, 0.1665, 0.5516], ["Si", 0.334, 0.499, 0.5528], ["Si", 0.4993, 0.834, 0.5526], ["Si", 0.5003, 0.3344, 0.5521], ["Si", 0.6664, 0.6671, 0.5531], ["Si", 0.832, 0.9989, 0.552], ["Si", 0.667, 0.1664, 0.551], ["Si", 0.8334, 0.5005, 0.5509], ["Si", 0.0009, 0.8335, 0.552], ["Si", 0.0009, 0.3342, 0.5522], ["C", 0.1667, 0.5, 0.5379], ["C", 0.3333, 0.8333, 0.5379], ["C", 0.1667, 1.0, 0.5379], ["C", 0.3333, 0.3333, 0.5379], ["C", 0.5, 0.6667, 0.5379], ["C", 0.5, 0.1667, 0.5379], ["C", 0.6667, 0.5, 0.5379], ["C", 0.8333, 0.8333, 0.5379], ["C", 0.6667, 1.0, 0.5379], ["C", 0.8333, 0.3333, 0.5379], ["C", 0.0, 0.6667, 0.5379], ["C", 0.0, 0.1667, 0.5379], ["Si", 0.1667, 0.5, 0.496], ["Si", 0.3333, 0.8333, 0.496], ["Si", 0.1667, 1.0, 0.496], ["Si", 0.3333, 0.3333, 0.496], ["Si", 0.5, 0.6667, 0.496], ["Si", 0.5, 0.1667, 0.496], ["Si", 0.6667, 0.5, 0.496], ["Si", 0.8333, 0.8333, 0.496], ["Si", 0.6667, 1.0, 0.496], ["Si", 0.8333, 0.3333, 0.496], ["Si", 0.0, 0.6667, 0.496], ["Si", 0.0, 0.1667, 0.496], ["C", 0.1667, 0.6667, 0.482], ["C", 0.3333, 0.0, 0.482], ["C", 0.1667, 0.1667, 0.482], ["C", 0.3333, 0.5, 0.482], ["C", 0.5, 0.8333, 0.482], ["C", 0.5, 0.3333, 0.482], ["C", 0.6667, 0.6667, 0.482], ["C", 0.8333, 0.0, 0.482], ["C", 0.6667, 0.1667, 0.482], ["C", 0.8333, 0.5, 0.482], ["C", 0.0, 0.8333, 0.482], ["C", 0.0, 0.3333, 0.482], ["Si", 0.1667, 0.6667, 0.4401], ["Si", 0.3333, 0.0, 0.4401], ["Si", 0.1667, 0.1667, 0.4401], ["Si", 0.3333, 0.5, 0.4401], ["Si", 0.5, 0.8333, 0.4401], ["Si", 0.5, 0.3333, 0.4401], ["Si", 0.6667, 0.6667, 0.4401], ["Si", 0.8333, 0.0, 0.4401], ["Si", 0.6667, 0.1667, 0.4401], ["Si", 0.8333, 0.5, 0.4401], ["Si", 0.0, 0.8333, 0.4401], ["Si", 0.0, 0.3333, 0.4401], ["C", 1.0, 0.5, 0.4263], ["C", 0.1667, 0.8333, 0.4263], ["C", 0.0, 0.0, 0.4263], ["C", 0.1667, 0.3333, 0.4263], ["C", 0.3333, 0.6667, 0.4263], ["C", 0.3333, 0.1667, 0.4263], ["C", 0.5, 0.5, 0.4263], ["C", 0.6667, 0.8333, 0.4263], ["C", 0.5, 1.0, 0.4263], ["C", 0.6667, 0.3333, 0.4263], ["C", 0.8333, 0.6667, 0.4263], ["C", 0.8333, 0.1667, 0.4263], ["Si", 1.0, 0.5, 0.3843], ["Si", 0.1667, 0.8333, 0.3843], ["Si", 0.0, 0.0, 0.3843], ["Si", 0.1667, 0.3333, 0.3843], ["Si", 0.3333, 0.6667, 0.3843], ["Si", 0.3333, 0.1667, 0.3843], ["Si", 0.5, 0.5, 0.3843], ["Si", 0.6667, 0.8333, 0.3843], ["Si", 0.5, 1.0, 0.3843], ["Si", 0.6667, 0.3333, 0.3843], ["Si", 0.8333, 0.6667, 0.3843], ["Si", 0.8333, 0.1667, 0.3843], ["C", 0.1667, 0.6667, 0.3703], ["C", 0.3333, 0.0, 0.3703], ["C", 0.1667, 0.1667, 0.3703], ["C", 0.3333, 0.5, 0.3703], ["C", 0.5, 0.8333, 0.3703], ["C", 0.5, 0.3333, 0.3703], ["C", 0.6667, 0.6667, 0.3703], ["C", 0.8333, 0.0, 0.3703], ["C", 0.6667, 0.1667, 0.3703], ["C", 0.8333, 0.5, 0.3703], ["C", 0.0, 0.8333, 0.3703], ["C", 0.0, 0.3333, 0.3703], ["H", 0.1667, 0.6667, 0.3466], ["H", 0.3333, 0.0, 0.3466], ["H", 0.1667, 0.1667, 0.3466], ["H", 0.3333, 0.5, 0.3466], ["H", 0.5, 0.8333, 0.3466], ["H", 0.5, 0.3333, 0.3466], ["H", 0.6667, 0.6667, 0.3466], ["H", 0.8333, 0.0, 0.3466], ["H", 0.6667, 0.1667, 0.3466], ["H", 0.8333, 0.5, 0.3466], ["H", 0.0, 0.8333, 0.3466], ["H", 0.0, 0.3333, 0.3466], ["Si", 0.9983, 0.4984, 0.0007], ["Si", 0.1654, 0.8296, 0.0011], ["Si", 0.9959, 0.993, 0.0012], ["Si", 0.1725, 0.3348, 0.9994], ["Si", 0.3282, 0.6648, 0.0005], ["Si", 0.3348, 0.1662, 0.0011], ["Si", 0.4952, 0.4989, 0.001], ["Si", 0.6668, 0.8362, 0.9989], ["Si", 0.5046, 0.9986, 0.9989], ["Si", 0.656, 0.3263, 0.9986], ["Si", 0.8339, 0.6687, 0.9997], ["Si", 0.8337, 0.1658, 0.0007], ["C", 0.1639, 0.6643, 0.0156], ["C", 0.3354, 0.9979, 0.0128], ["C", 0.165, 0.1636, 0.0129], ["C", 0.3318, 0.5015, 0.0149], ["C", 0.4982, 0.8307, 0.0132], ["C", 0.4982, 0.334, 0.0149], ["C", 0.6655, 0.6675, 0.0124], ["C", 0.8327, 0.9991, 0.0146], ["C", 0.6664, 0.1667, 0.0139], ["C", 0.8274, 0.4959, 0.0117], ["C", 0.0005, 0.8306, 0.0152], ["C", 0.0021, 0.3323, 0.0127], ["Si", 0.1662, 0.6662, 0.0565], ["Si", 0.3341, 0.9993, 0.0555], ["Si", 0.1662, 0.1661, 0.0555], ["Si", 0.3328, 0.5005, 0.0561], ["Si", 0.4996, 0.8328, 0.0555], ["Si", 0.5001, 0.3336, 0.0561], ["Si", 0.6664, 0.6672, 0.0553], ["Si", 0.8328, 0.9995, 0.056], ["Si", 0.6662, 0.1667, 0.0556], ["Si", 0.8316, 0.4989, 0.055], ["Si", 0.0002, 0.8325, 0.0563], ["Si", 0.0008, 0.3331, 0.0554], ["C", 0.1667, 0.5, 0.0697], ["C", 0.3333, 0.8333, 0.0697], ["C", 0.1667, 1.0, 0.0697], ["C", 0.3333, 0.3333, 0.0697], ["C", 0.5, 0.6667, 0.0697], ["C", 0.5, 0.1667, 0.0697], ["C", 0.6667, 0.5, 0.0697], ["C", 0.8333, 0.8333, 0.0697], ["C", 0.6667, 1.0, 0.0697], ["C", 0.8333, 0.3333, 0.0697], ["C", 0.0, 0.6667, 0.0697], ["C", 0.0, 0.1667, 0.0697], ["Si", 0.1667, 0.5, 0.1117], ["Si", 0.3333, 0.8333, 0.1117], ["Si", 0.1667, 1.0, 0.1117], ["Si", 0.3333, 0.3333, 0.1117], ["Si", 0.5, 0.6667, 0.1117], ["Si", 0.5, 0.1667, 0.1117], ["Si", 0.6667, 0.5, 0.1117], ["Si", 0.8333, 0.8333, 0.1117], ["Si", 0.6667, 1.0, 0.1117], ["Si", 0.8333, 0.3333, 0.1117], ["Si", 0.0, 0.6667, 0.1117], ["Si", 0.0, 0.1667, 0.1117], ["C", 0.1667, 0.6667, 0.1256], ["C", 0.3333, 0.0, 0.1256], ["C", 0.1667, 0.1667, 0.1256], ["C", 0.3333, 0.5, 0.1256], ["C", 0.5, 0.8333, 0.1256], ["C", 0.5, 0.3333, 0.1256], ["C", 0.6667, 0.6667, 0.1256], ["C", 0.8333, 0.0, 0.1256], ["C", 0.6667, 0.1667, 0.1256], ["C", 0.8333, 0.5, 0.1256], ["C", 0.0, 0.8333, 0.1256], ["C", 0.0, 0.3333, 0.1256], ["Si", 0.1667, 0.6667, 0.1675], ["Si", 0.3333, 0.0, 0.1675], ["Si", 0.1667, 0.1667, 0.1675], ["Si", 0.3333, 0.5, 0.1675], ["Si", 0.5, 0.8333, 0.1675], ["Si", 0.5, 0.3333, 0.1675], ["Si", 0.6667, 0.6667, 0.1675], ["Si", 0.8333, 0.0, 0.1675], ["Si", 0.6667, 0.1667, 0.1675], ["Si", 0.8333, 0.5, 0.1675], ["Si", 0.0, 0.8333, 0.1675], ["Si", 0.0, 0.3333, 0.1675], ["C", 1.0, 0.5, 0.1813], ["C", 0.1667, 0.8333, 0.1813], ["C", 0.0, 0.0, 0.1813], ["C", 0.1667, 0.3333, 0.1813], ["C", 0.3333, 0.6667, 0.1813], ["C", 0.3333, 0.1667, 0.1813], ["C", 0.5, 0.5, 0.1813], ["C", 0.6667, 0.8333, 0.1813], ["C", 0.5, 1.0, 0.1813], ["C", 0.6667, 0.3333, 0.1813], ["C", 0.8333, 0.6667, 0.1813], ["C", 0.8333, 0.1667, 0.1813], ["Si", 1.0, 0.5, 0.2233], ["Si", 0.1667, 0.8333, 0.2233], ["Si", 0.0, 0.0, 0.2233], ["Si", 0.1667, 0.3333, 0.2233], ["Si", 0.3333, 0.6667, 0.2233], ["Si", 0.3333, 0.1667, 0.2233], ["Si", 0.5, 0.5, 0.2233], ["Si", 0.6667, 0.8333, 0.2233], ["Si", 0.5, 1.0, 0.2233], ["Si", 0.6667, 0.3333, 0.2233], ["Si", 0.8333, 0.6667, 0.2233], ["Si", 0.8333, 0.1667, 0.2233], ["C", 0.1667, 0.6667, 0.2373], ["C", 0.3333, 0.0, 0.2373], ["C", 0.1667, 0.1667, 0.2373], ["C", 0.3333, 0.5, 0.2373], ["C", 0.5, 0.8333, 0.2373], ["C", 0.5, 0.3333, 0.2373], ["C", 0.6667, 0.6667, 0.2373], ["C", 0.8333, 0.0, 0.2373], ["C", 0.6667, 0.1667, 0.2373], ["C", 0.8333, 0.5, 0.2373], ["C", 0.0, 0.8333, 0.2373], ["C", 0.0, 0.3333, 0.2373], ["H", 0.1667, 0.6667, 0.261], ["H", 0.3333, 0.0, 0.261], ["H", 0.1667, 0.1667, 0.261], ["H", 0.3333, 0.5, 0.261], ["H", 0.5, 0.8333, 0.261], ["H", 0.5, 0.3333, 0.261], ["H", 0.6667, 0.6667, 0.261], ["H", 0.8333, 0.0, 0.261], ["H", 0.6667, 0.1667, 0.261], ["H", 0.8333, 0.5, 0.261], ["H", 0.0, 0.8333, 0.261], ["H", 0.0, 0.3333, 0.261], ["B", 0.3421, 0.4094, 0.95], ["Si", 0.5176, 0.1098, 0.8257], ["O", 0.9531, 0.3896, 0.7326], ["O", 0.8928, 0.6915, 0.7271], ["B", 0.9165, 0.8286, 0.9502], ["Si", 0.6394, 0.9758, 0.7376], ["O", 0.1827, 0.3672, 0.8788], ["O", 0.1536, 0.6608, 0.7443], ["O", 0.3018, 0.6625, 0.9639], ["Si", 0.5058, 0.5214, 0.6843], ["O", 0.1647, 0.054, 0.9198], ["Si", 0.3032, 0.0701, 0.9028], ["O", 0.1513, 0.7207, 0.8176], ["O", 0.7159, 0.0408, 0.9131], ["O", 0.6948, 0.8925, 0.7593], ["O", 0.7056, 0.3746, 0.7284], ["O", 0.0196, 0.7027, 0.8665], ["O", 0.2076, 0.3485, 0.9635], ["Si", 0.0763, 0.1483, 0.6647], ["O", 0.4812, 0.8046, 0.8499], ["B", 0.4312, 0.157, 0.7752], ["O", 0.1562, 0.1046, 0.6893], ["O", 0.7763, 0.991, 0.8576], ["O", 0.7715, 0.2267, 0.6869], ["O", 0.005, 0.9452, 0.7261], ["O", 0.5187, 0.498, 0.6484], ["O", 0.8861, 0.9545, 0.7939], ["O", 0.4248, 0.8564, 0.6765], ["O", 0.5219, 0.219, 0.6813], ["B", 0.9624, 0.8225, 0.7418], ["O", 0.1618, 0.2966, 0.6447], ["O", 0.968, 0.0648, 0.9001], ["O", 0.9829, 0.5221, 0.6426], ["O", 0.1608, 0.1971, 0.7367], ["O", 0.0155, 0.5156, 0.9647], ["B", 0.6985, 0.0121, 0.8362], ["O", 0.4573, 0.1633, 0.9207], ["O", 0.0805, 0.4008, 0.8355], ["O", 0.4688, 0.9239, 0.7413], ["O", 0.514, 0.2465, 0.8411], ["Si", 0.8424, 0.0903, 0.887], ["O", 0.446, 0.4033, 0.8655], ["O", 0.1997, 0.8306, 0.6429], ["B", 0.3456, 0.3364, 0.7847], ["O", 0.6745, 0.8656, 0.9625], ["O", 0.2239, 0.471, 0.7259], ["Si", 0.1583, 0.7406, 0.8868], ["O", 0.9953, 0.8538, 0.8231], ["O", 0.3669, 0.2231, 0.7895], ["O", 0.3466, 0.1616, 0.6428], ["O", 0.3769, 0.9469, 0.8272], ["Si", 0.6978, 0.3195, 0.6765], ["B", 0.7528, 0.9332, 0.7873], ["B", 0.8546, 0.1873, 0.6714], ["O", 0.8318, 0.1646, 0.6417], ["O", 0.3863, 0.0985, 0.7477], ["B", 0.0213, 0.9888, 0.9131], ["O", 0.8619, 0.574, 0.8149], ["O", 0.6304, 0.5505, 0.7087], ["O", 0.2698, 0.9073, 0.8948], ["O", 0.9275, 0.2585, 0.8757], ["Si", 0.7379, 0.5439, 0.7328], ["O", 0.471, 0.488, 0.9651], ["O", 0.3237, 0.6366, 0.8121], ["B", 0.1864, 0.7398, 0.7191], ["O", 0.9756, 0.9593, 0.9657], ["O", 0.6922, 0.3379, 0.6403], ["Si", 0.2638, 0.7498, 0.6636], ["O", 0.6493, 0.8507, 0.6467], ["O", 0.7289, 0.1447, 0.7467], ["O", 0.1609, 0.8062, 0.9647], ["O", 0.8188, 0.4908, 0.6817], ["O", 0.3122, 0.1505, 0.8722], ["O", 0.9588, 0.169, 0.6844], ["Si", 0.3503, 0.4429, 0.8876], ["B", 0.8003, 0.5047, 0.7886], ["O", 0.8547, 0.6553, 0.6433], ["Si", 0.0048, 0.7089, 0.8298], ["B", 0.4025, 0.7083, 0.8701], ["Si", 0.2872, 0.3629, 0.7291], ["O", 0.6161, 0.2967, 0.9624], ["O", 0.3563, 0.175, 0.9652], ["B", 0.4258, 0.2686, 0.8591], ["O", 0.4214, 0.619, 0.8881], ["O", 0.2488, 0.8872, 0.7214], ["B", 0.1077, 0.0805, 0.7181], ["O", 0.0013, 0.0103, 0.6425], ["O", 0.3901, 0.4112, 0.7583], ["Si", 0.7965, 0.3157, 0.7478], ["O", 0.6754, 0.958, 0.8078], ["O", 0.5348, 0.0034, 0.9623], ["O", 0.9904, 0.8242, 0.7715], ["O", 0.2908, 0.6403, 0.6429], ["Si", 0.6849, 0.0143, 0.9484], ["O", 0.5015, 0.0597, 0.6416], ["O", 0.5337, 0.1417, 0.7902], ["Si", 0.1113, 0.4922, 0.7457], ["B", 0.4532, 0.1432, 0.6557], ["Si", 0.1547, 0.6593, 0.9514], ["B", 0.8872, 0.5581, 0.6559], ["Si", 0.562, 0.8301, 0.678], ["O", 0.9323, 0.843, 0.9205], ["B", 0.3728, 0.9718, 0.737], ["O", 0.2562, 0.6905, 0.8663], ["O", 0.8126, 0.3862, 0.7808], ["O", 0.4934, 0.6642, 0.6879], ["Si", 0.2008, 0.4672, 0.8089], ["O", 0.6657, 0.9384, 0.7038], ["O", 0.158, 0.6754, 0.6917], ["B", 0.481, 0.213, 0.9493], ["O", 0.8467, 0.6956, 0.9637], ["O", 0.3667, 0.3803, 0.6978], ["O", 0.1303, 0.6474, 0.9164], ["O", 0.8216, 0.1525, 0.9645], ["B", 0.9581, 0.8798, 0.7957], ["O", 0.3556, 0.3916, 0.9208], ["O", 0.2811, 0.3716, 0.8067], ["O", 0.6523, 0.1092, 0.8417], ["B", 0.0628, 0.3411, 0.8631], ["O", 0.726, 0.5487, 0.7696], ["O", 0.1099, 0.4433, 0.7792], ["Si", 0.3192, 0.772, 0.8293]]}, "definitions": "The barrier for holes is the channel's valence edge less the insulator's, and that for electrons is the insulator's conduction edge less the channel's. By our own rule, the glass's valence edge passes over one filled level for every 20 anions, which in oxides usually puts it 0.2 to 0.7 eV under the highest, and with nitrogen can put it further. Its conduction edge passes over up to as many empty levels that are spread over fewer than ten atoms.", "run_times": ["r²SCAN and HSE06 on the channel's crystal (8 atoms): 8 s on 16 vCPUs (Intel Xeon).", "melt, quench and vibrations of the glass with PET-MAD, 6 runs (121 atoms): 1,122 to 1,188 s each on 4 vCPUs (Intel Xeon).", "r²SCAN relaxation of the glass in the DFT code, 6 runs (121 atoms): 136 to 361 s each on 16 vCPUs (AMD EPYC, Intel Xeon).", "levels of the glass in the DFT code, once with HSE06 and twice with dielectric-dependent PBE0, 6 runs (121 atoms): 180 to 384 s each on 16 vCPUs (AMD EPYC, Intel Xeon).", "melt and quench of the insulator on the channel with PET-MAD, 10 runs (290 atoms): 1,179 to 2,809 s each on 16 vCPUs (AMD EPYC).", "r²SCAN relaxation of the stack in the DFT code, 10 runs (386 atoms): 188 to 384 s each on 16 vCPUs (AMD EPYC, Intel Xeon)."]}